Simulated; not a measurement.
{"formula": "SrCaNF", "space_group": "R3m", "property": "point defect", "of": {"defect": "N vacancy"}, "method": {"name": "r²SCAN supercell at one k-point, searched from several starting structures in PBEsol, corrected for its size, and set against HSE06's band edges", "program": "VASP 6.6.1, with our DFT code for the band edges and the permittivity, and pydefect 0.10.1 for the correction", "known_error": "Seven anion vacancies' levels were 0.6 eV from measured ones on average; formation energies were 0.5 eV off for Schottky and Frenkel pairs, nearly all in halides, and a like calculation of neutral oxygen vacancies was 0.8 eV off."}, "notes": ["Charges from +3 to +1 were calculated, in a supercell of 48 atoms whose images lie 9.6 Å apart. There, at one mean-value k-point, away from Γ, VASP relaxed five defect structures with PBEsol, and then, with r²SCAN, the best at each charge that the defect held. A relaxation stops, often at its first step in the second functional, once it is predicted to gain under 4 meV more in the first or 8 meV in the second, and that gain is counted. One that runs out of steps may have up to 50 meV left. The size correction (after Kumagai and Oba) uses a static permittivity of 12 to 22 by axis.", "The remaining notes are on the crystal's structure and ground state.", "The gap in r²SCAN is typically 20 to 30% too narrow, by our tests."], "caution": "Some of these results are doubtful; see the notes after them.", "values": {"host_band_gap_eV": 2.85, "stable_charges": [3, 2, 1, 0], "further_charges_may_be_stable": true, "transition_levels": [{"charges": "+3/+2", "above_valence_band_eV": 0.35, "below_conduction_band_eV": 2.5}, {"charges": "+2/+1", "above_valence_band_eV": 1.53, "below_conduction_band_eV": 1.32}, {"charges": "+1/0", "above_valence_band_eV": 2.83, "below_conduction_band_eV": 0.02, "kind": "shallow donor"}], "formation_energy_with_fermi_level_at_valence_band_top_eV": {"+3": -2.4, "+2": -2.05, "+1": -0.52, "0": 2.32}, "formation_energy_with_fermi_level_in_mid_gap_eV": 0.8, "growth_for_these_energies": {"favours_the_defect": "most", "chemical_potentials_from_elements_at_0_K_eV": {"N": -1.56}, "in_equilibrium_with": ["the phases into which the crystal would decompose, in its place", "solid Sr₂NF (structure by analogy)", "solid SrF₂ from the Materials Project", "solid Sr₂N from the Materials Project"]}, "opposite_growth": {"chemical_potentials_from_elements_at_0_K_eV": {"N": -1.03}, "in_equilibrium_with": ["the phases into which the crystal would decompose, in its place", "N₂ gas at 1000 K and 1 bar"], "adds_to_formation_energy_eV": 0.53}, "unpaired_electrons": {"+3": 0, "+2": 1, "+1": 0}, "capture_of_a_carrier": {"charge_before": 1, "captures": "hole", "zero_phonon_line_eV": 1.53, "relaxation_energy_eV": 0.58, "mean_phonon_energy_meV": 40, "huang_rhys_factor": 14.5, "classical_barrier_to_nonradiative_capture_eV": 0.4, "emission_peak_if_radiative_eV": 0.96, "emission_width_at_300_K_eV": 0.44}}, "structure": {"cell": {"a": 3.644, "c": 17.791}, "sites": [["Sr", "3a", 0, 0, 0], ["Ca", "3a", 0, 0, 0.4805], ["N", "3a", 0, 0, 0.7462], ["F", "3a", 0, 0, 0.2378]], "relaxed_in": "r²SCAN", "starting_structure": "a calculated one from the Open Quantum Materials Database"}, "ground_state": {"method": "r²SCAN", "program": "our DFT code", "energy_above_hull_meV_per_atom": 21, "magnetic_order": "none"}, "notes_on_the_results": {"notes": ["Aligned by the mean electrostatic potential, HSE06's valence-band top lies 0.52 eV below r²SCAN's, and its conduction-band bottom 0.12 eV above r²SCAN's, whose gap is 2.21 eV with the supercell's settings. Unless it is said below, a deep level stays put while those edges move, so its depth changes by that edge's shift.", "The level (+1/0) is shallow: no supercell had that charge, and a hydrogen-like model with a calculated band mass of 0.43 free-electron masses binds it by roughly 0.018 eV.", "At a charge of +3, its 3 nearest Ca (at first 2.42 Å away) move about 0.3 Å outwards, and its 3 nearest Sr (at first 2.54 Å away) move about 0.2 Å outwards. At a charge of +2, with one unpaired electron and 70% of the atoms' spin on three Sr, three Ca and two N, its 3 nearest Ca (at first 2.42 Å away) move about 0.25 Å outwards, and its 3 nearest Sr (at first 2.54 Å away) move about 0.15 Å outwards. At a charge of +1, its 3 nearest Ca (at first 2.42 Å away) move about 0.15 Å outwards, and its 3 nearest Sr (at first 2.54 Å away) move about 0.1 Å outwards.", "These energies put the crystal 21 meV per atom above its competing phases of other formulas, which is within the functional's error, so it is taken as level with them, which narrows the chemical potentials' range or fixes them.", "At a charge of +1 the defect can capture a hole from the valence-band top, which frees 1.53 eV. The atoms then move, by 1.5 amu^½ Å in mass-weighted distance, and give 0.58 eV to phonons, so the emission peaks at 0.96 eV. Of that relaxation, 0.35 eV is the correction for the cell's size, mostly for the ions' polarisation beyond it. The motion and its forces are only those within the cell. By the forces that set off that motion, the phonons' mean energy is 40 meV, and so the Huang–Rhys factor is 14. That makes the band 0.36 eV wide at half its height in the cold, and 0.44 eV at 300 K. The two states' parabolas cross 0.40 eV up, which is the classical barrier to capture without light. Any error in HSE06's gap passes into these energies. Stiff modes rule the phonons' mean energy, so the Huang–Rhys factor is a lower bound. The hole is taken from its band's edge, though by this method it first traps itself in this crystal, by 0.49 eV, which would lower the zero-phonon line by as much. In our tests in GaN, this method's emission peaks were 0.15 to 0.9 eV too low.", "No run was made at a charge of 0, so a deeper state there isn't ruled out. No run was made at a negative charge, since the search stops where PBEsol shows no level of the defect's own for more electrons, so such a state isn't ruled out. No search was made for a distortion that traps its electron on the host's atoms, and one so light is taken to stay free.", "With the Fermi level at the valence-band top, F on N's site and a distant vacancy of F together cost 1.1 eV less, so there this vacancy may turn into such a pair.", "F₂ and N₂ are taken as no richer than at 1000 K and 1 bar, and all else is at 0 K. With the Fermi level less than 1.02 eV above the valence-band top its energy is below zero, so it would form until it had pushed the Fermi level back.", "The level (+3/+2) lies inside r²SCAN's own valence band, and would leave the gap if it moved with that edge to HSE06's. By this method, the last hole at a charge of +3 is bound hardly more deeply, if at all, than one that traps itself in the perfect crystal, which gains 0.49 eV with its self-interaction avoided. So it may belong or pass to the host, and that charge may not be stable. HSE06 often makes so wide a gap too narrow, by a few tenths of an eV or, in the widest, by over 2 eV, so levels may lie further from one edge or both than is given, and one just inside the true gap may be missed. The edges' error also passes into the formation energies of charged states, and of those with a shallow or localised carrier."]}, "run_times": {"this_property": ["Our DFT code, r²SCAN single point (4 atoms, 196 k-points): 6 s on 4 vCPUs (Intel Xeon).", "Our DFT code, HSE06 single point with band energies (4 atoms, 196 k-points, bands at 2 k-points): 16 s on 16 vCPUs (AMD EPYC).", "Our DFT code, r²SCAN single point with band energies (4 atoms, 256 k-points, bands at 4 k-points): 6 s on 4 vCPUs (Intel Xeon).", "Our DFT code, r²SCAN DFPT Γ-point phonons, permittivity and Born charges with their ground state (4 atoms, 242 k-points, further k-points of its own for the field's response): 27 s on 4 vCPUs (Intel Xeon).", "pydefect, finite-size charge corrections, 10 runs: 1 to 2 s each on 4 vCPUs (AMD EPYC), summing to 12 s.", "Its runs, timed or not, include those on the perfect crystal, and any on an element, but not those behind its hull of competing phases."]}}